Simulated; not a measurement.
{"formula": "Ge2S3Br2", "space_group": "P-1", "property": "band gap", "method": {"name": "HSE06, without phonons or spin–orbit coupling, but for the values that name the coupling", "program": "dft", "known_error": ""}, "notes": ["Coordinates of k are in the reciprocal axes of the conventional cell."], "structure": {"cell": {"a": 8.632, "b": 9.919, "c": 10.024, "alpha": 86.18, "beta": 64.34, "gamma": 90.13}, "sites": [["Ge", "2i", 0.1511, 0.3055, 0.1535], ["Ge", "2i", 0.1298, 0.7761, 0.4852], ["Ge", "2i", 0.2006, 0.5047, 0.6764], ["Ge", "2i", 0.2482, 0.824, 0.7629], ["S", "2i", 0.02, 0.1698, 0.0631], ["S", "2i", 0.0728, 0.5184, 0.1573], ["S", "2i", 0.1502, 0.2231, 0.3657], ["S", "2i", 0.234, 0.5707, 0.449], ["S", "2i", 0.2856, 0.9194, 0.5438], ["S", "2i", 0.3627, 0.6226, 0.7533], ["Br", "2i", 0.1583, 0.8596, 0.257], ["Br", "2i", 0.301, 0.2907, 0.6597], ["Br", "2i", 0.4013, 0.9646, 0.8381], ["Br", "2i", 0.4336, 0.3131, -0.016]], "relaxed_in": "r²SCAN+rVV10", "starting_structure": "a calculated one from the Materials Project"}, "values": {"band_gap_eV": 3.6, "gap_type": "indirect", "valence_top_at": "zone-boundary point k = (0.5, 0, 0.5)", "conduction_bottom_at": "Γ", "least_direct_gap_eV": 3.67, "least_direct_gap_at": "Γ", "band_gap_with_spin_orbit_eV": 3.6}, "ground_state": {"method": "r²SCAN+rVV10", "program": "dft", "energy_above_hull_meV_per_atom": 0, "band_gap_eV": 2.8, "magnetic_order": "none"}, "notes_on_the_results": {"notes": ["Spin–orbit coupling doesn't change the gap in r²SCAN on this structure, and so is taken not to change HSE06's.", "The remaining notes are on the crystal's structure and ground state.", "An estimate puts this formula's other structure higher. It rests on a stored DFT result in the DFT code's r²SCAN+D4, shifted by a fit to the scale of the DFT code's r²SCAN+rVV10. Only the shift depends on a structure that a learned potential relaxed."]}, "run_times": {"this_property": ["HSE06 single point with band energies (28 atoms, 12 k-points, bands at 7 k-points): 70 s on 32 vCPUs (Intel Xeon).", "r²SCAN single point, 2 runs (28 atoms): 15 s (18 k-points) and 25 s (60 k-points) on 16 vCPUs (Intel Xeon).", "r²SCAN single point with band energies, 2 runs (28 atoms, 18 k-points): 20 s (bands at 30 k-points) and 30 s (bands at 69 k-points) on 16 vCPUs (Intel Xeon).", "r²SCAN+SOC single point with band energies (28 atoms, 18 k-points, with a search for the band edges over many further k-points): 43 s on 16 vCPUs (Intel Xeon).", "Together these used 73 vCPU-minutes.", "Of these, the runs added for a study of the band edges with spin–orbit coupling (methods run: r²SCAN, r²SCAN+SOC) used 35 vCPU-minutes.", "A calculation may also rest on runs that weren't added for it."]}}